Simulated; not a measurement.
{"formula": "AgZn2WO6", "space_group": "C2/m", "property": "altermagnetism and spin splitting", "method": {"name": "r²SCAN", "program": "dft", "known_error": "Its classing of a given order agreed with a second analysis for all 137 antiferromagnets in our tests, so it is as sure as the calculated order and structure."}, "notes": ["These values belong to the calculated collinear order, which may well not be the real one, and another order would have others.", "In the calculated order, spins are parallel out to 4.98 Å, and opposed in all of the Ag–Ag pairs at 5.42 Å and in half at 5.78 Å. The real crystal's pattern can be another.", "The values leave out spin–orbit coupling.", "The remaining notes are on the crystal's structure and ground state.", "r²SCAN can choose the wrong magnetic order, or give one to a crystal that really has none."], "caution": "The crystal's structure or ground state is in some doubt; see the notes after the results.", "structure": {"cell": {"a": 10.207, "b": 5.415, "c": 4.979, "beta": 118.1}, "sites": [["Ag", "2a", 0, 0, 0], ["Zn", "4i", 0.2507, 0, 0.8282], ["W", "2d", 0, 0.5, 0.5], ["O", "4i", 0.3371, 0, 0.5687], ["O", "8j", 0.1002, 0.2503, 0.8169]], "relaxed_in": "r²SCAN", "starting_structure": "a calculated one from the Materials Project"}, "values": {"is_altermagnet": false, "largest_spin_moment_within_a_sphere_μB": 0.42}, "ground_state": {"method": "r²SCAN", "program": "dft", "energy_above_hull_meV_per_atom": 90, "magnetic_order": "antiferromagnetic"}, "notes_on_the_results": {"notes": ["It isn't an altermagnet, since a translation takes one spin's atoms to the other's, which makes the two spins' bands the same at every k-point. None of the orders that were searched is one.", "The remaining notes are on the crystal's structure and ground state.", "Learned potentials relaxed some other structures of this formula and put them higher, and DFT didn't calculate them, so one may still be lower.", "Without a U, the gap in r²SCAN of a compound with moments on an open d shell can be several times too narrow."]}}